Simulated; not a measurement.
{"formula": "Pb2EuSbO6", "space_group": "R-3", "property": "relaxed structure and formation energy", "method": {"name": "r²SCAN", "program": "dft", "known_error": "On oxides and halides in our tests, it missed measured formation enthalpies by 0.07 eV per atom and volumes by 1% on average. Its competing phases and elements may have used any of our builds. Put on one zero, their energies agreed within 0.13 meV per atom in nine of ten, but about one magnetic run in fifty ended in another state."}, "notes": ["A learned potential took the relaxation's first steps, and DFT finished it. No distortion of lower symmetry was looked for, except any that an order of spins or orbitals brings, so the crystal may be unstable against one.", "The values with spin–orbit coupling rest on a further run, with no atom moved and the spins started along c. All the others leave it out. In our tests on four compounds of Pb, formation energies lay 0.12 eV per atom below measured enthalpies on average without the coupling, and 0.03 below with it.", "The hull is built from a list of measured and predicted phases of these elements, in the same method. Most of those were relaxed by a learned potential and then loosely by DFT, which in a few left the potential's cell as it was.", "Without spin–orbit coupling, which lowers free atoms of Tl, Pb, Bi and Po, the cohesive energy is too high.", "r²SCAN puts Eu's filled 4f levels too high, which narrows the gap of a compound of divalent Eu or closes it, and its volume can be 5% too small. It also binds trivalent Eu too weakly, by about 0.6 eV for each Eu atom beyond its usual error, in our test against measurement.", "Beside the open 4f shell of trivalent Ce, Eu or Yb, the gap in r²SCAN usually opens at the 4f levels, and was 4 to 8 times too narrow in our tests on five oxides.", "r²SCAN can choose the wrong magnetic order, or give one to a crystal that really has none."], "caution": "Some of these results are doubtful; see the notes after them.", "values": {"formation_energy_eV_per_atom": -1.866, "energy_above_hull_meV_per_atom": 43, "cohesive_energy_eV_per_atom": 4.61, "band_gap_eV": 0.48, "gap_is_direct": true, "least_direct_gap_eV": 0.48, "density_g_per_cm3": 8.78, "volume_Å3_per_atom": 14.82, "magnetic_order": "ferromagnetic", "kind_of_order_is_decided_in_this_method": true, "net_moment_μB_per_formula_unit": 6.0, "formation_energy_with_spin_orbit_eV_per_atom": -1.806, "band_gap_with_spin_orbit_eV": 0.48, "dimensions_of_bonding": 3, "is_polar": false, "nearest_neighbours_Å": {"Sb–O": 2.0, "Eu–O": 2.31, "Pb–O": 2.6}, "neighbours": {"Pb": "6 O (3 at 2.60 and 3 at 2.61 Å)", "Eu": "6 O at 2.31 Å [EuO₆ octahedron, angles 82 to 98°]", "Sb": "6 O at 2.00 Å [SbO₆ octahedron]", "O": "1 Sb at 2.00 Å, 1 Eu at 2.31 Å and 2 Pb at 2.60 and 2.61 Å"}, "shortest_distances_of_other_pairs_Å": {"Pb–Sb": 3.25, "Pb–Eu": 3.62, "Pb–Pb": 3.95}, "lowest_mixture_of_other_formulas": [{"formula": "Pb4EuSb3O13", "space_group": "R3m", "share_of_atoms": 0.525, "formation_energy_eV_per_atom": -1.709, "structure_is_by_analogy": true}, {"formula": "Eu3SbO7", "space_group": "Cmcm", "share_of_atoms": 0.275, "formation_energy_eV_per_atom": -2.771, "structure_is_from": "the Materials Project"}, {"formula": "PbO", "space_group": "P4/nmm", "share_of_atoms": 0.2, "formation_energy_eV_per_atom": -1.248, "structure_is_from": "the Materials Project"}], "energy_above_that_mixture_meV_per_atom": 43}, "structure": {"cell": {"a": 6.057, "c": 13.996}, "sites": [["Pb", "6c", 0, 0, 0.2675], ["Eu", "3a", 0, 0, 0], ["Sb", "3b", 0, 0, 0.5], ["O", "18f", 0.0417, 0.4483, 0.2527]], "relaxed_in": "r²SCAN", "before_relaxation": {"source": "a calculated one, made by putting other elements into a structure from the Materials Project or the Crystallography Open Database and relaxing it with the learned potential PET-OMat", "space_group": "R-3", "cell": {"a": 6.115, "c": 14.293}, "sites": [["Pb", "6c", 0, 0, 0.2689], ["Eu", "3a", 0, 0, 0], ["Sb", "3b", 0, 0, 0.5], ["O", "18f", 0.0411, 0.4439, 0.252]]}}, "notes_on_the_results": {"notes": ["Through its 6 O, Pb shares a face with 1 Sb, edges with 3 Pb and 3 Eu, and corners with 3 Sb. Through its 6 O, Eu shares edges with 6 Pb, and corners with 6 Sb. Through its 6 O, Sb shares faces with 2 Pb, and corners with 6 Pb and 6 Eu.", "The formation energy is relative to fcc Pb, distorted bcc Eu (antiferromagnetic in r²SCAN), rhombohedral Sb and O₂ molecules.", "Another structure of this formula, one built by analogy with a form of Pb₂TmSbO₆, in space group C2/c, lies 6 meV per atom below the crystal. That structure has a formation energy of −1.872 eV per atom and 14.8 Å³ per atom, and is listed with 20 atoms in its primitive cell. On its own mesh of k-points, that structure's gap is 0.5 eV in r²SCAN (a full calculation may find another magnetic order, and a gap that differs by about 1 eV).", "Its Eu has a moment of about 6 μB, which marks it as trivalent, or nearly so. The real trivalent ion has no moment in its ground state, since its orbital moment, which is left out here, cancels its spin. r²SCAN also puts its one empty majority-spin 4f level at or just above the Fermi level, which closes any real gap or makes it far too narrow.", "The band gap is direct, at a point near k = (0.2, −0.06, 1.46). Both edges of the gap belong to the majority spin. Here k is in the reciprocal axes of the conventional cell.", "Spin–orbit coupling changes the gap by at most a third, and on average narrows the direct gaps by under a third of the least one, so the bands are taken not to be inverted by it."]}, "run_times": {"relaxation_and_ground_state": ["r²SCAN single point, 4 runs (10 atoms, spin-polarised): from 12 s (5×5×5 k-mesh, light settings) to 19 s (162 k-points, light settings) on 4 vCPUs (Intel Xeon), summing to 63 s.", "r²SCAN single point, 6 runs (spin-polarised): from 8 s (20 atoms, 200 k-points) to 31 s (20 atoms, 108 k-points, light settings) on 16 vCPUs, summing to 99 s.", "r²SCAN relaxation (10 atoms, 5×5×5 k-mesh, spin-polarised, 5 steps): 11 s on 16 vCPUs (Intel Xeon).", "r²SCAN single point with band energies, 3 runs (10 atoms, 400 k-points, spin-polarised): from 8 s (bands at 68 k-points) to 37 s (bands at 146 k-points) on 16 vCPUs, summing to 60 s.", "r²SCAN single point with band energies (10 atoms, 80 k-points, bands at 15 k-points, spin-polarised): 12 s on 4 vCPUs (Intel Xeon).", "r²SCAN+SOC single point with band energies, 2 runs (10 atoms, 80 k-points): 22 s (with a search for the band edges over many further k-points) and 26 s (bands at 15 k-points) on 16 vCPUs (Intel Xeon).", "Together these used 63 vCPU-minutes."]}}